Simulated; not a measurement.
{"series": "β-Hydride elimination from X in MoX6, in the gas", "what_changes": "the ligand X", "about": "These values are gathered from the members' own records, and the series may have further members that aren't given here. A pair of members is compared in the methods that have both. The methods disagree on it if two put it in opposite orders, each by more than any stated margin, and it's otherwise too close to tell if one is within that margin. Signs are counted likewise. A percentage is null where the mean size is within the margin. Agreement between methods doesn't show that they're right.", "quantities": [{"quantity": "the reaction's enthalpy at 298 K, in kJ/mol", "methods_and_checks": ["Single points, in Gaussian bases, on PBE0-D3(BJ) structures, with shared vibrational and spin–orbit terms. CCSD(T) is in a triple-zeta basis, with MP2's correction to quadruple zeta. A member may never have been made. The check that follows covers only the members that are marked as within it. On 16 measured enthalpies of reductive elimination (of H2, CH4, SiH4 or a halogen, mostly from groups 13 and 14), ωB97M-V is off by a mean of 11 kJ/mol (3.7%), and passes the marks that were set beforehand."], "members": [{"member": "MoEt6 (X = Et)", "ωB97M-V": 53.3, "PBE0-D3(BJ)": 64.0, "r²SCAN-D4": 66.2, "ωB97M(2)": 59.0, "CCSD(T)": 57.2}, {"member": "Mo(NMe2)6 (X = NMe2, dimethylamido)", "ωB97M-V": 152.2, "PBE0-D3(BJ)": 175.5, "r²SCAN-D4": 176.5, "ωB97M(2)": 182.8}, {"member": "Mo(NEtMe)6 (X = NEtMe, ethylmethylamido)", "ωB97M-V": 99.7, "PBE0-D3(BJ)": 117.1, "r²SCAN-D4": 119.1, "ωB97M(2)": 127.9}, {"member": "Mo(NEt2)6 (X = NEt2, diethylamido)", "note": "By the learned potential, Mo(NEt2)6 has a rearranged form, with 1 C–H bond broken and 1 N–H bond formed and 2 Mo–N bonds broken, that is about 24 kJ/mol lower. The values are for the intact form.", "ωB97M-V": 80.9, "PBE0-D3(BJ)": 104.9, "r²SCAN-D4": 116.9, "ωB97M(2)": 125.1}, {"member": "Mo(OMe)6 (X = OMe, methoxo)", "ωB97M-V": 164.1, "PBE0-D3(BJ)": 175.7, "r²SCAN-D4": 190.4, "ωB97M(2)": 171.1, "CCSD(T)": 163.9}, {"member": "Mo(OEt)6 (X = OEt, ethoxo)", "ωB97M-V": 142.8, "PBE0-D3(BJ)": 148.4, "r²SCAN-D4": 162.8, "ωB97M(2)": 152.0}, {"member": "Mo(OiPr)6 (X = OiPr, isopropoxo)", "ωB97M-V": 129.4, "PBE0-D3(BJ)": 128.6, "r²SCAN-D4": 142.1, "ωB97M(2)": 137.8}], "agreement": {"margin": 4.0, "all methods": {"on_each_member's_sign": {"agree": 7, "disagree": 0}, "on_each_pair's_order": {"agree": 19, "disagree": 1, "too_close_to_tell": 1}}, "PBE0-D3(BJ) against ωB97M-V": {"on_each_member's_sign": {"agree": 7, "disagree": 0}, "on_each_pair's_order": {"agree": 20, "disagree": 0, "too_close_to_tell": 1}, "mean_difference": 13.1, "mean_absolute_difference_as_percent_of_the_mean_size": 11.4, "mean_absolute_difference_in_changes_between_members_as_percent_of_their_mean_size": 22.5}, "r²SCAN-D4 against ωB97M-V": {"on_each_member's_sign": {"agree": 7, "disagree": 0}, "on_each_pair's_order": {"agree": 20, "disagree": 0, "too_close_to_tell": 1}, "mean_difference": 21.7, "mean_absolute_difference_as_percent_of_the_mean_size": 18.4, "mean_absolute_difference_in_changes_between_members_as_percent_of_their_mean_size": 19.6}, "ωB97M(2) against ωB97M-V": {"on_each_member's_sign": {"agree": 7, "disagree": 0}, "on_each_pair's_order": {"agree": 19, "disagree": 1, "too_close_to_tell": 1}, "mean_difference": 19.0, "mean_absolute_difference_as_percent_of_the_mean_size": 16.2, "mean_absolute_difference_in_changes_between_members_as_percent_of_their_mean_size": 35.2}, "CCSD(T) against ωB97M-V": {"on_each_member's_sign": {"agree": 2, "disagree": 0}, "on_each_pair's_order": {"agree": 1, "disagree": 0}, "mean_difference": 1.85, "mean_absolute_difference_as_percent_of_the_mean_size": 1.9, "mean_absolute_difference_in_changes_between_members_as_percent_of_their_mean_size": 3.7}}}, {"quantity": "the saddle point's enthalpy over the separate reactants at 298 K, in kJ/mol", "methods_and_checks": ["Single points, in Gaussian bases, on PBE0-D3(BJ) structures, with shared vibrational and spin–orbit terms. CCSD(T) is in a triple-zeta basis, with MP2's correction to quadruple zeta. A member may never have been made. The check that follows covers only the members that are marked as within it. A check on 9 measured activation energies (of β-hydride elimination from alkyls of B, Al and Ga, and of the decay of SiH4, Si2H6 and GeH4) missed its marks, as only 5 gave a saddle in PBE0. With ωB97M-V added for such saddles, 9 of the same cases give one, and ωB97M-V is off by a mean of 10 kJ/mol (6.3%), and most on Si2H6, whose saddle lies under its products. Its changes between like molecules are 83% off, and too few are clear for a verdict."], "members": [{"member": "MoEt6 (X = Et)", "ωB97M-V": 80.0, "PBE0-D3(BJ)": 91.8, "r²SCAN-D4": 92.4, "ωB97M(2)": 86.6, "CCSD(T)": 84.2}, {"member": "Mo(NMe2)6 (X = NMe2, dimethylamido)", "note": "PBE0-D3(BJ) gave no saddle here that could be followed down to both sides, so for this barrier the structures and vibrations of the saddle and the reactants are ωB97M-V's.", "ωB97M-V": 223.0, "PBE0-D3(BJ)": 236.5, "r²SCAN-D4": 232.7, "ωB97M(2)": 248.8}, {"member": "Mo(OMe)6 (X = OMe, methoxo)", "ωB97M-V": 203.7, "PBE0-D3(BJ)": 206.1, "r²SCAN-D4": 208.2, "ωB97M(2)": 209.9, "CCSD(T)": 204.2}, {"member": "Mo(OEt)6 (X = OEt, ethoxo)", "ωB97M-V": 178.6, "PBE0-D3(BJ)": 183.2, "r²SCAN-D4": 185.3, "ωB97M(2)": 186.4}, {"member": "Mo(OiPr)6 (X = OiPr, isopropoxo)", "ωB97M-V": 167.7, "PBE0-D3(BJ)": 180.3, "r²SCAN-D4": 180.3, "ωB97M(2)": 177.7}], "agreement": {"margin": 4.0, "all methods": {"on_each_member's_sign": {"agree": 5, "disagree": 0}, "on_each_pair's_order": {"agree": 9, "disagree": 0, "too_close_to_tell": 1}}, "PBE0-D3(BJ) against ωB97M-V": {"on_each_member's_sign": {"agree": 5, "disagree": 0}, "on_each_pair's_order": {"agree": 9, "disagree": 0, "too_close_to_tell": 1}, "mean_difference": 8.98, "mean_absolute_difference_as_percent_of_the_mean_size": 5.3, "mean_absolute_difference_in_changes_between_members_as_percent_of_their_mean_size": 9.4}, "r²SCAN-D4 against ωB97M-V": {"on_each_member's_sign": {"agree": 5, "disagree": 0}, "on_each_pair's_order": {"agree": 10, "disagree": 0}, "mean_difference": 9.18, "mean_absolute_difference_as_percent_of_the_mean_size": 5.4, "mean_absolute_difference_in_changes_between_members_as_percent_of_their_mean_size": 6.8}, "ωB97M(2) against ωB97M-V": {"on_each_member's_sign": {"agree": 5, "disagree": 0}, "on_each_pair's_order": {"agree": 10, "disagree": 0}, "mean_difference": 11.3, "mean_absolute_difference_as_percent_of_the_mean_size": 6.6, "mean_absolute_difference_in_changes_between_members_as_percent_of_their_mean_size": 13.2}, "CCSD(T) against ωB97M-V": {"on_each_member's_sign": {"agree": 2, "disagree": 0}, "on_each_pair's_order": {"agree": 1, "disagree": 0}, "mean_difference": 2.35, "mean_absolute_difference_as_percent_of_the_mean_size": 1.7, "mean_absolute_difference_in_changes_between_members_as_percent_of_their_mean_size": 3.0}}}]}